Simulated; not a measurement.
{"material": "Ni(111) on VB(101) (CrB structure)", "family": "metal films on ceramics with which they would react", "design": {"metal": "Ni(111)", "substrate": "VB(101)"}, "interface": "Ni(111) on VB(101) (CrB structure)", "metal_structure": "fcc", "model": "A clean film on a clean face, at 0 K. It is strained to a common cell with at least six of its atoms to a layer, and never to a smaller one or a multiple of that, even where the two lattices match, so it usually meets the face at many different sites. The work of adhesion is the work to part them, or twice the metal's surface energy if that is less. The contact angle follows from it by the Young–Dupré equation.", "method": "r²SCAN+rVV10 with PAW at 450 eV, in the DFT code. The learned potential PET-MAD searched for the face's reconstruction and the film's placing, and DFT relaxed the lowest that it found, with the ceramic's lower half held and the film's outer layers rigid. There is no dipole correction. Each material's crystal and surface energy, and an insulator's band edges, were calculated once beforehand, and aren't among this design's timed runs.", "check_against_measurements": {"summary": "This method failed its check. On 45 pairs that would react, changes in the work of adhesion were 1.3 J/m² from those of liquid drops, mostly read at second hand, where 0.45 was allowed and predicting none gives 0.94. Under half of the large changes had the right sign. The drops' works were divided by 0.78, for temperature. A real drop lies on the products of its reaction, while this film lies on the unreacted crystal. The angle was not scored, and the height and any barrier are unchecked.", "properties": {}}, "warnings": ["The pair was screened for reactions by a potential with no spin, which can miss this metal's."], "caution": "Some of these results are doubtful; see the notes after them.", "work_of_adhesion_J_per_m2": 4.31, "work_to_part_J_per_m2": 4.31, "work_to_part_before_sides_relax_J_per_m2": 6.02, "work_to_part_by_PET_MAD_J_per_m2": 4.33, "given_back_as_sides_relax_J_per_m2": {"film": 1.49, "ceramic": 0.22}, "contact_angle_degrees": 42, "metal_surface_energy_J_per_m2": 2.47, "ceramic_surface_energy_mean_of_both_faces_J_per_m2": 3.91, "first_layer_above_highest_ceramic_atom_angstrom": 1.44, "first_layer_to_nearest_ceramic_atom": {"Ni–V": {"least_angstrom": 2.25, "mean_angstrom": 2.52, "film_atoms": 13, "film_atoms_near_the_least": 9, "near_means_within_angstrom": 0.35}, "Ni–B": {"least_angstrom": 1.92, "mean_angstrom": 2.19, "film_atoms": 13, "film_atoms_near_the_least": 10, "near_means_within_angstrom": 0.35}}, "in_the_top_angstrom_of_a_cell_of_the_bare_face": "4 B and 2 V", "area_angstrom2": 67.6, "film_principal_strains": [0.0444, -0.0431], "angle_as_laid_between_film_shortest_in_plane_bond_and_face_shortest_repeat_degrees": 15.1, "k_mesh": [4, 3, 1], "crystals": ["VB is indexed in Cmcm, with a = 3.025 Å, b = 7.993 Å, c = 2.954 Å, as DFT relaxed it. It started from the Crystallography Open Database's entry 2107291, which PET-MAD relaxed first."], "structure_relaxed_by_PET_MAD": {"cell_angstrom": [[-8.457, 0.0, 0.0], [-4.228, -7.993, 0.0], [0.0, 0.0, 26.099]], "elements": ["V", "V", "V", "V", "B", "B", "B", "B", "V", "V", "V", "V", "B", "B", "B", "B", "V", "V", "V", "V", "B", "B", "B", "B", "V", "V", "V", "V", "B", "B", "B", "B", "V", "V", "B", "B", "V", "V", "B", "B", "V", "V", "V", "V", "B", "B", "B", "B", "V", "V", "V", "V", "B", "B", "B", "B", "V", "V", "V", "V", "B", "B", "B", "B", "Ni", "Ni", "Ni", "Ni", "Ni", "Ni", "Ni", "Ni", "Ni", "Ni", "Ni", "Ni", "Ni", "Ni", "Ni", "Ni", "Ni", "Ni", "Ni", "Ni", "Ni", "Ni", "Ni", "Ni", "Ni", "Ni", "Ni", "Ni", "Ni", "Ni", "Ni", "Ni", "Ni", "Ni", "Ni", "Ni", "Ni", "Ni", "Ni", "Ni", "Ni", "Ni", "Ni", "Ni", "Ni", "Ni", "Ni", "Ni", "Ni", "Ni", "Ni", "Ni"], "positions_angstrom": [[-7.904, -2.786, 5.536], [-3.676, -2.786, 5.536], [-5.79, -1.212, 5.536], [-1.561, -1.212, 5.536], [-7.862, -0.554, 5.5], [-3.634, -0.554, 5.5], [-5.748, -3.444, 5.5], [-9.977, -3.444, 5.5], [-6.819, -6.838, 6.544], [-11.048, -6.838, 6.544], [-4.705, -5.153, 6.545], [-8.934, -5.153, 6.545], [-6.813, -4.53, 6.384], [-2.584, -4.53, 6.384], [-4.698, -7.461, 6.384], [-8.927, -7.461, 6.384], [-5.725, -2.806, 7.592], [-1.497, -2.806, 7.592], [-7.839, -1.191, 7.592], [-3.611, -1.191, 7.592], [-5.718, -0.486, 7.57], [-1.49, -0.486, 7.57], [-7.833, -3.511, 7.57], [-3.604, -3.511, 7.57], [-4.645, -6.813, 8.627], [-8.873, -6.813, 8.627], [-6.759, -5.177, 8.627], [-10.987, -5.177, 8.627], [-4.645, -4.499, 8.627], [-8.873, -4.499, 8.627], [-6.759, -7.491, 8.627], [-10.987, -7.491, 8.627], [-7.792, -2.806, 9.696], [-3.558, -2.809, 9.712], [-7.783, -0.508, 9.704], [-3.557, -0.512, 9.707], [-5.676, -1.18, 9.715], [-1.446, -1.192, 9.706], [-5.669, -3.48, 9.702], [-9.904, -3.493, 9.705], [-6.697, -6.827, 10.76], [-10.932, -6.814, 10.773], [-4.582, -5.16, 10.754], [-8.821, -5.178, 10.766], [-6.695, -4.501, 10.724], [-2.474, -4.499, 10.76], [-4.588, -7.497, 10.733], [-8.818, -7.495, 10.741], [-5.655, -2.801, 11.847], [-9.872, -2.856, 11.844], [-7.755, -1.154, 11.848], [-3.537, -1.16, 11.855], [-5.639, -0.474, 11.825], [-1.399, -0.507, 11.794], [-7.751, -3.537, 11.729], [-3.519, -3.473, 11.81], [-4.549, -6.796, 12.776], [-8.721, -6.808, 12.786], [-6.596, -5.178, 12.79], [-10.929, -5.158, 12.867], [-4.553, -4.444, 12.841], [-8.77, -4.582, 12.948], [-6.638, -7.502, 12.89], [-10.874, -7.421, 12.909], [-16.237, -10.804, 13.757], [-18.535, -11.226, 14.62], [-12.045, -10.916, 13.53], [-20.333, -13.057, 14.762], [-14.053, -11.677, 14.537], [-13.838, -14.154, 14.752], [-16.256, -8.276, 14.506], [-17.119, -13.012, 14.683], [-15.904, -14.94, 14.717], [-9.945, -9.008, 13.76], [-18.607, -14.887, 14.696], [-12.155, -9.097, 14.793], [-14.168, -9.226, 13.676], [-16.78, -9.203, 16.573], [-10.589, -9.764, 16.513], [-12.87, -10.423, 16.555], [-11.159, -12.153, 16.685], [-15.14, -10.969, 16.518], [-13.459, -12.798, 16.666], [-20.352, -14.72, 16.548], [-17.351, -11.588, 16.618], [-15.713, -13.431, 16.592], [-14.182, -15.401, 16.629], [-18.038, -14.008, 16.699], [-12.269, -7.897, 16.737], [-14.495, -8.588, 16.443], [-8.551, -7.775, 18.597], [-10.828, -8.39, 18.597], [-13.105, -9.004, 18.597], [-11.479, -10.849, 18.597], [-15.382, -9.619, 18.597], [-13.755, -11.464, 18.597], [-12.129, -13.309, 18.597], [-17.658, -10.234, 18.597], [-16.032, -12.079, 18.597], [-14.406, -13.924, 18.597], [-18.309, -12.694, 18.597], [-16.683, -14.538, 18.597], [-18.96, -15.153, 18.597], [-16.358, -10.644, 20.599], [-18.634, -11.259, 20.599], [-12.454, -11.874, 20.599], [-19.285, -13.718, 20.599], [-14.731, -12.489, 20.599], [-13.105, -14.333, 20.599], [-15.707, -8.185, 20.599], [-17.008, -13.104, 20.599], [-15.382, -14.948, 20.599], [-9.527, -8.8, 20.599], [-17.658, -15.563, 20.599], [-11.804, -9.414, 20.599], [-14.081, -10.029, 20.599]]}, "structure_relaxed_by_DFT": {"cell_angstrom": [[-8.457, 0.0, 0.0], [-4.228, -7.993, 0.0], [0.0, 0.0, 26.099]], "elements": ["V", "V", "V", "V", "B", "B", "B", "B", "V", "V", "V", "V", "B", "B", "B", "B", "V", "V", "V", "V", "B", "B", "B", "B", "V", "V", "V", "V", "B", "B", "B", "B", "V", "V", "B", "B", "V", "V", "B", "B", "V", "V", "V", "V", "B", "B", "B", "B", "V", "V", "V", "V", "B", "B", "B", "B", "V", "V", "V", "V", "B", "B", "B", "B", "Ni", "Ni", "Ni", "Ni", "Ni", "Ni", "Ni", "Ni", "Ni", "Ni", "Ni", "Ni", "Ni", "Ni", "Ni", "Ni", "Ni", "Ni", "Ni", "Ni", "Ni", "Ni", "Ni", "Ni", "Ni", "Ni", "Ni", "Ni", "Ni", "Ni", "Ni", "Ni", "Ni", "Ni", "Ni", "Ni", "Ni", "Ni", "Ni", "Ni", "Ni", "Ni", "Ni", "Ni", "Ni", "Ni", "Ni", "Ni", "Ni", "Ni", "Ni", "Ni"], "positions_angstrom": [[-7.904, -2.786, 5.536], [-3.676, -2.786, 5.536], [-5.79, -1.212, 5.536], [-1.561, -1.212, 5.536], [-7.862, -0.554, 5.5], [-3.634, -0.554, 5.5], [-5.748, -3.444, 5.5], [-9.977, -3.444, 5.5], [-6.819, -6.838, 6.544], [-11.048, -6.838, 6.544], [-4.705, -5.153, 6.545], [-8.934, -5.153, 6.545], [-6.813, -4.53, 6.384], [-2.584, -4.53, 6.384], [-4.698, -7.461, 6.384], [-8.927, -7.461, 6.384], [-5.725, -2.806, 7.592], [-1.497, -2.806, 7.592], [-7.839, -1.191, 7.592], [-3.611, -1.191, 7.592], [-5.718, -0.486, 7.57], [-1.49, -0.486, 7.57], [-7.833, -3.511, 7.57], [-3.604, -3.511, 7.57], [-4.645, -6.813, 8.627], [-8.873, -6.813, 8.627], [-6.759, -5.177, 8.627], [-10.987, -5.177, 8.627], [-4.645, -4.499, 8.627], [-8.873, -4.499, 8.627], [-6.759, -7.491, 8.627], [-10.987, -7.491, 8.627], [-7.794, -2.808, 9.69], [-3.566, -2.813, 9.702], [-7.787, -0.501, 9.698], [-3.564, -0.506, 9.703], [-5.682, -1.179, 9.703], [-1.454, -1.186, 9.695], [-5.671, -3.487, 9.698], [-9.906, -3.496, 9.701], [-6.705, -6.825, 10.748], [-10.935, -6.806, 10.755], [-4.585, -5.162, 10.75], [-8.824, -5.18, 10.76], [-6.701, -4.498, 10.718], [-2.48, -4.492, 10.754], [-4.595, -7.495, 10.722], [-8.829, -7.502, 10.737], [-5.652, -2.803, 11.834], [-9.866, -2.843, 11.827], [-7.761, -1.158, 11.822], [-3.542, -1.166, 11.834], [-5.648, -0.484, 11.832], [-1.406, -0.498, 11.783], [-7.756, -3.536, 11.727], [-3.521, -3.467, 11.816], [-4.54, -6.798, 12.774], [-8.735, -6.814, 12.788], [-6.591, -5.179, 12.784], [-10.91, -5.144, 12.855], [-4.548, -4.431, 12.864], [-8.757, -4.566, 12.942], [-6.648, -7.496, 12.88], [-10.887, -7.416, 12.875], [-16.203, -10.803, 13.807], [-18.465, -11.299, 14.588], [-11.986, -10.9, 13.54], [-20.324, -13.064, 14.769], [-13.994, -11.656, 14.555], [-13.843, -14.112, 14.763], [-16.294, -8.274, 14.521], [-17.03, -13.061, 14.703], [-15.847, -15.03, 14.722], [-10.034, -9.011, 13.819], [-18.633, -14.881, 14.703], [-12.351, -9.124, 14.83], [-14.255, -9.233, 13.662], [-16.723, -9.233, 16.616], [-10.543, -9.8, 16.463], [-12.813, -10.465, 16.639], [-11.102, -12.201, 16.7], [-15.092, -11.015, 16.562], [-13.414, -12.819, 16.689], [-20.304, -14.746, 16.577], [-17.314, -11.62, 16.636], [-15.663, -13.478, 16.613], [-14.109, -15.435, 16.625], [-17.972, -14.058, 16.717], [-12.185, -7.946, 16.778], [-14.433, -8.624, 16.451], [-8.518, -7.803, 18.625], [-10.795, -8.418, 18.625], [-13.072, -9.033, 18.625], [-11.445, -10.877, 18.625], [-15.348, -9.648, 18.625], [-13.722, -11.492, 18.625], [-12.096, -13.337, 18.625], [-17.625, -10.262, 18.625], [-15.999, -12.107, 18.625], [-14.373, -13.952, 18.625], [-18.276, -12.722, 18.625], [-16.65, -14.566, 18.625], [-18.926, -15.181, 18.625], [-16.324, -10.672, 20.626], [-18.601, -11.287, 20.626], [-12.421, -11.902, 20.626], [-19.252, -13.747, 20.626], [-14.698, -12.517, 20.626], [-13.072, -14.362, 20.626], [-15.674, -8.213, 20.626], [-16.975, -13.132, 20.626], [-15.348, -14.976, 20.626], [-9.494, -8.828, 20.626], [-17.625, -15.591, 20.626], [-11.771, -9.442, 20.626], [-14.048, -10.057, 20.626]]}, "notes_on_the_results": {"warnings": ["The first layer's atoms have moved sideways against one another by 0.7 Å in rms, so that layer has turned or rearranged under the rest of the film, and the results are for that structure. In PET-MAD this placing takes 4.33 J/m² to part, against a median of 4.18 for all 16.", "The first layer has been pulled out of shape. For 1 of its 13 Ni, the nearest atom of the film's other layers is 3.24 Å away, against 2.42 Å as it was laid. Parting the film just behind that layer wasn't calculated.", "By PET-MAD's energies of known phases, these two would react, by 0.09 eV an atom. This is their contact before any new phase has grown."]}, "run_times": ["search of a film's placings with PET-MAD (116 atoms): 70 s on 16 vCPUs (Intel Xeon).", "r²SCAN+rVV10 relaxation of a slab (116 atoms): 591 s on 60 vCPUs (Intel Xeon).", "r²SCAN+rVV10 relaxation of a slab, 5 runs (52 to 64 atoms): 86 to 4,379 s each on 16 vCPUs (Intel Xeon)."]}